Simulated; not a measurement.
{"formula": "Ir6Be5Si", "space_group": "Immm", "property": "relaxed structure and formation energy", "method": {"name": "r²SCAN", "program": "our DFT code", "known_error": "On alloys and other crystals with few anions or none in our tests, it missed measured formation enthalpies by 0.05 eV per atom and volumes by 1.5% on average. Its competing phases and elements may have used any of our builds. Put on one zero, their energies agreed within 0.13 meV per atom in nine of ten, but about one magnetic run in fifty ended in another state."}, "notes": ["A learned potential took the relaxation's first steps, and DFT finished it. No distortion of lower symmetry was looked for, except any that an order of spins or orbitals brings, so the crystal may be unstable against one.", "The values with spin–orbit coupling rest on a further run, with no atom moved. All the others leave it out. In our tests on six compounds, our DFT code and VASP differed by 0.01 eV per atom on average in the coupling's effect on the formation energy.", "The hull is built from a list of measured and predicted phases of these elements, in the same method. Most of those were relaxed by a learned potential and then loosely by DFT, which in a few left the potential's cell as it was.", "In our tests the cohesive energies of 22 transition metals missed by 0.4 eV per atom on average, and a compound carries its elements' errors in proportion.", "The states at the Fermi level are averaged over about 0.1 eV.", "A label such as Ir1 counts that element's sites, in the structure's order.", "The formation energy is relative to fcc Ir, hcp Be and diamond Si.", "Our list of phases has no other structure of this formula, so none was compared."], "values": {"formation_energy_eV_per_atom": -0.68, "energy_above_hull_meV_per_atom": 0, "cohesive_energy_eV_per_atom": 6.21, "band_gap_eV": 0.0, "states_at_fermi_level_per_eV_per_atom": 0.42, "unenhanced_sommerfeld_coefficient_mJ_per_K2_per_mol_of_atoms": 0.98, "density_g_per_cm3": 15.24, "volume_Å3_per_atom": 11.13, "magnetic_order": "none", "formation_energy_with_spin_orbit_eV_per_atom": -0.657, "band_gap_with_spin_orbit_eV": 0.0, "states_at_fermi_level_with_spin_orbit_per_eV_per_atom": 0.45, "dimensions_of_bonding": 3, "is_polar": false, "nearest_neighbours_Å": {"Ir–Be": 2.41, "Ir–Si": 2.45}, "neighbours": {"Ir1": "6 Be (2 at 2.43, 2 at 2.44 and 2 at 2.45 Å), 2 Si at 2.45 Å and 6 Ir (1 at 2.77, 4 at 2.82 and 1 at 2.85 Å)", "Ir2": "7 Be at 2.41 to 2.44 Å, 1 Si at 2.45 Å and 6 Ir at 2.79 to 2.83 Å", "Be1": "8 Ir (4 at 2.43 and 4 at 2.44 Å), 2 Si at 2.81 Å and 4 Be at 2.82 Å", "Be2": "8 Ir (2 at 2.42, 4 at 2.43 and 2 at 2.44 Å) and 6 Be (2 at 2.80, 2 at 2.81 and 2 at 2.82 Å)", "Be3": "8 Ir (2 at 2.41, 4 at 2.44 and 2 at 2.45 Å), 4 Be (2 at 2.80 and 2 at 2.81 Å) and 2 Si at 2.82 Å", "Si": "8 Ir at 2.45 Å and 6 Be (2 at 2.81 and 4 at 2.82 Å)"}, "shortest_distances_of_other_pairs_Å": {"Si–Si": 3.98}, "lowest_mixture_of_other_formulas": [{"formula": "Ir4Be3Si", "space_group": "I4/mmm", "share_of_atoms": 0.667, "formation_energy_eV_per_atom": -0.729, "structure_is_from": "Alexandria"}, {"formula": "IrBe", "space_group": "Pm-3m", "share_of_atoms": 0.333, "formation_energy_eV_per_atom": -0.582, "structure_is_by_analogy": true}], "energy_above_that_mixture_meV_per_atom": -1}, "structure": {"cell": {"a": 3.984, "b": 5.624, "c": 11.926}, "sites": [["Ir", "4g", 0, 0.2464, 0], ["Ir", "8l", 0, 0.2519, 0.3323], ["Be", "2b", 0, 0.5, 0.5], ["Be", "4i", 0, 0, 0.1679], ["Be", "4j", 0.5, 0, 0.3328], ["Si", "2c", 0.5, 0.5, 0]], "relaxed_in": "r²SCAN", "before_relaxation": {"source": "a calculated one from the Alexandria database", "space_group": "Immm", "cell": {"a": 4.019, "b": 5.665, "c": 11.998}, "sites": [["Ir", "4g", 0, 0.246, 0], ["Ir", "8l", 0, 0.252, 0.332], ["Be", "2b", 0, 0.5, 0.5], ["Be", "4i", 0, 0, 0.1676], ["Be", "4j", 0.5, 0, 0.3328], ["Si", "2c", 0.5, 0.5, 0]]}}, "notes_on_the_results": {"notes": ["The relaxed crystal is itself among the listed phases, one from Alexandria.", "No lower state came from starting with parallel spins."]}, "run_times": {"relaxation_and_ground_state": ["The learned potential PET-MAD, first guess at the structure, which DFT may not use (12 atoms): 9 s on 4 vCPUs (AMD EPYC).", "Our DFT code, r²SCAN single point, 5 runs (12 atoms): from 11 s (64 k-points, spin-polarised) to 38 s (648 k-points) on 4 vCPUs (Intel Xeon), summing to 2.0 min.", "Our DFT code, r²SCAN relaxation, 2 runs (12 atoms): 8 s (320 k-points, 5 steps) and 13 s (648 k-points, 4 steps) on 16 vCPUs (Intel Xeon).", "Our DFT code, r²SCAN single point with band energies (12 atoms, 320 k-points, bands at 249 k-points): 14 s on 16 vCPUs (Intel Xeon).", "Our DFT code, r²SCAN single point with density of states (12 atoms, 135 k-points, 1,080-point k-mesh for the density of states): 8 s on 16 vCPUs (Intel Xeon).", "Our DFT code, r²SCAN+SOC single point with density of states (12 atoms, 135 k-points, 1,080-point k-mesh for the density of states): 25 s on 16 vCPUs (Intel Xeon).", "Together these used 27 vCPU-minutes."]}}